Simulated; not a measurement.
{"formula": "HgGa4As4Se", "space_group": "R3m", "property": "spin–orbit splittings at the band edges", "method": {"name": "r²SCAN with spin–orbit coupling", "program": "dft", "known_error": "In our tests on 11 semiconductors with no atom heavier than tellurium, r²SCAN's split-off energies were typically 5% under the measured ones (in Carrier and Wei, arXiv:cond-mat/0403409), while its gaps are usually too narrow, and its spin splittings have had only one test against measurement (Sakano et al., arXiv:1205.3005)."}, "notes": ["The bands, and so the gap, were made self-consistent with spin–orbit coupling, with no atom moved.", "The remaining notes are on the crystal's structure and ground state.", "Without spin–orbit coupling, a narrow gap in r²SCAN+rVV10 of a compound of Sb, Te, Hg or Tl can be too wide as well as too narrow.", "With spin–orbit coupling a gap in r²SCAN+rVV10 is usually too narrow, so it needn't be nearer the real one than the gap without."], "caution": "Some of these results are doubtful; see the notes after them.", "values": {"r²SCAN_gap_without_the_coupling_eV": 0.58, "r²SCAN_gap_with_the_coupling_eV": 0.47, "valence_top_at": "Γ", "conduction_bottom_at": "Γ", "valence_spin_splitting_meV": 1, "valence_spin_splitting_coefficient_α_eV_Å": 0.06, "conduction_spin_splitting_meV": 1, "conduction_spin_splitting_coefficient_α_eV_Å": 0.25}, "structure": {"cell": {"a": 4.026, "c": 50.367}, "sites": [["Hg", "3a", 0, 0, 0], ["Ga", "3a", 0, 0, 0.1949], ["Ga", "3a", 0, 0, 0.3992], ["Ga", "3a", 0, 0, 0.5925], ["Ga", "3a", 0, 0, 0.7971], ["As", "3a", 0, 0, 0.0503], ["As", "3a", 0, 0, 0.2436], ["As", "3a", 0, 0, 0.4479], ["As", "3a", 0, 0, 0.8457], ["Se", "3a", 0, 0, 0.6403]], "relaxed_in": "r²SCAN+rVV10", "starting_structure": "a calculated one, made by putting other elements into a structure from the Materials Project or the Crystallography Open Database and relaxing it with the learned potential PET-OMat"}, "ground_state": {"method": "r²SCAN+rVV10", "program": "dft", "energy_above_hull_meV_per_atom": 17, "magnetic_order": "none"}, "notes_on_the_results": {"notes": ["r²SCAN's gap with the coupling, 0.47 eV, is well under HSE06's with spin–orbit coupling, 0.86, which can make the spin splittings many times too large.", "Without the coupling, the valence edge at Γ has three levels within 293 meV. With it, the second pair of levels there lies 140 meV lower than the first, and the third 456 meV lower. The closest fit to one threefold level has a split-off energy of 279 meV. That doesn't count as a value, since without the coupling another level lies only 160 meV beyond them, and may be among those pairs.", "Without the coupling, the conduction edge isn't a threefold level that lies clear of the other bands, so it gets no split-off energy.", "Spins at the valence edge: the band's two branches lie within 1 meV of each other. Near Γ they part by 2αk, with a linear coefficient α of 0.06 eV Å along [1 0 −3] and next to nothing across it. The two branches carry next to no spin.", "Spins at the conduction edge: the band's two branches lie within 1 meV of each other. Near Γ they part by 2αk, with a linear coefficient α of 0.25 eV Å across [0 0 1] and next to nothing along it. The spins circle round the point at right angles to k, in Rashba's pattern. Their component along any one axis makes up at most 50% of their squared length, with each direction of k weighted by its splitting squared. By the same measure, Rashba's pattern makes up 100%."]}, "run_times": {"this_property": ["r²SCAN single point, 2 runs (10 atoms): 8 s (49 k-points) and 14 s (196 k-points) on 4 vCPUs (AMD EPYC).", "r²SCAN single point with band energies (10 atoms, 121 k-points, bands at 88 k-points): 16 s on 16 vCPUs (AMD EPYC).", "r²SCAN single point with band energies (10 atoms, 121 k-points, bands at 3 k-points): 14 s on 4 vCPUs (AMD EPYC).", "r²SCAN+SOC single point with band energies (10 atoms, 100 k-points, with a search for the band edges over many further k-points): 2.4 min on 16 vCPUs (AMD EPYC).", "Together these used 45 vCPU-minutes."]}}